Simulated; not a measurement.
{"formula": "MgNiRuSi", "space_group": "F-43m", "property": "Bader charges", "method": {"name": "r²SCAN, with Bader's analysis of the density", "program": "our DFT code", "known_error": "In our tests on over 100 crystals, our DFT code's and VASP's mean charges of an element differed by 0.01 e in the median, and by about 0.3 e at most, in perchlorates, where our DFT code's match a calculation with all the electrons."}, "notes": ["A Bader charge is not an oxidation state: in a salt it's usually smaller, and in an alloy it also counts how the atoms share the space.", "Our own script averages the atoms' charges, and gives any maximum of the density on a bond between two like atoms of a non-metal or metalloid to those atoms.", "Electrons between the atoms, as in an electride, count as an atom's unless the density has a maximum there."], "structure": {"cell": {"a": 5.837}, "sites": [["Mg", "4a", 0, 0, 0], ["Ni", "4c", 0.25, 0.25, 0.25], ["Ru", "4d", 0.75, 0.75, 0.75], ["Si", "4b", 0.5, 0.5, 0.5]], "relaxed_in": "r²SCAN", "starting_structure": "a calculated one from the Open Quantum Materials Database"}, "values": {"mean_charges_e": {"Mg": 1.6, "Ni": -0.52, "Ru": -1.27, "Si": 0.19}, "mean_basin_volumes_Å3": {"Mg": 4.5, "Ni": 13.4, "Ru": 19.0, "Si": 12.8}}, "ground_state": {"method": "r²SCAN", "program": "our DFT code", "energy_above_hull_meV_per_atom": 95, "magnetic_order": "none"}, "run_times": {"this_property": ["Our DFT code, r²SCAN single point with Bader charges (4 atoms, 16×16×16 k-mesh): 22 s on 4 vCPUs (Intel Xeon)."]}}